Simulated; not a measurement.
{"formula": "InAl2Sb3", "space_group": "Cc", "property": "point defect", "of": {"defect": "O on Sb's site", "site": ["Sb", "4a", 0.1344, 0.0909, 0.3869]}, "method": {"name": "HSE06 supercell at one k-point, with the atoms held where r²SCAN+rVV10 left them after a search in PBEsol, and corrected for its size", "program": "VASP 6.6.1, with our DFT code for the band gap and the permittivities, and pydefect 0.10.1 for the correction", "known_error": "Twenty donors' levels were 0.13 eV from measured ones on average, but the eight deeper than 0.1 eV were 0.3 off and the worst 1.2."}, "notes": ["Charges from +1 to −3 were calculated, in a supercell of 48 atoms whose images lie 11.7 Å apart. There, at one mean-value k-point, away from Γ, VASP relaxed 21 defect structures with PBEsol, and then, with r²SCAN+rVV10, the best at each charge that the defect held. A relaxation stops, often at its first step in the second functional, once it is predicted to gain under 4 meV more in the first or 8 meV in the second, and that gain is counted. One that runs out of steps may have up to 50 meV left. The size correction (after Kumagai and Oba) uses a static permittivity of 12.8 to 12.9 by axis. Of three sites it is on the one that is lowest at a charge of +1, by 0.24 and 0.25 eV in PBEsol. Its other charges were started only there, and on another site its levels may differ.", "Only the nearest neighbours are listed, so longer bonds may be left out.", "The remaining notes are on the crystal's structure and ground state.", "The gap in r²SCAN+rVV10 is typically 20 to 30% too narrow, by our tests.", "With spin–orbit coupling a gap in r²SCAN+rVV10 is usually too narrow, so it needn't be nearer the real one than the gap without."], "caution": "Some of these results are doubtful; see the notes after them.", "structure": {"cell": {"a": 7.675, "b": 13.308, "c": 7.675, "beta": 109.31}, "sites": [["In", "4a", 0, 0.0856, 0], ["Al", "4a", 0.0003, 0.253, 0.5006], ["Al", "4a", 0.0006, 0.4171, 1.0001], ["Sb", "4a", 0.1111, 0.4177, 0.3686], ["Sb", "4a", 0.1311, 0.2583, 0.8701], ["Sb", "4a", 0.1344, 0.0909, 0.3869]], "relaxed_in": "r²SCAN+rVV10", "starting_structure": "a calculated one from the Alexandria database"}, "values": {"host_band_gap_eV": 1.62, "stable_charges": [1, -1, -2, -3], "transition_levels": [{"charges": "+1/-1", "above_valence_band_eV": 0.6, "below_conduction_band_eV": 1.02}, {"charges": "-1/-2", "above_valence_band_eV": 1.59, "below_conduction_band_eV": 0.03}, {"charges": "-2/-3", "above_valence_band_eV": 1.59, "below_conduction_band_eV": 0.02}]}, "ground_state": {"method": "r²SCAN+rVV10", "program": "our DFT code", "energy_above_hull_meV_per_atom": 1, "magnetic_order": "none"}, "notes_on_the_results": {"notes": ["VASP then ran HSE06 on four of the defect's structures and on the perfect cell, with the atoms held. Those are the states that were stable in r²SCAN or might become so, and the hybrid hasn't tested any other charge. The valence-band top is the perfect cell's highest level, moved by r²SCAN's step from its k-point to the true top, and the gap of 1.6 eV is HSE06's by our DFT code. These values leave out spin–orbit coupling, which narrows the ground state's gap by 0.21 eV.", "As the Fermi level rises through the gap, the defect's charge goes from +1 to −1, then −2, then −3. (+1/−1) lies 0.60 eV above the valence-band top and 1.02 eV below the conduction-band bottom. It takes more than one electron at once (negative U), and there the charge 0 lies 0.57 eV higher by a hydrogen-like estimate. (−1/−2) lies 1.59 eV above the valence-band top and 0.03 eV below the conduction-band bottom. (−2/−3) lies 1.59 eV above the valence-band top and 0.02 eV below the conduction-band bottom.", "Counting from the valence-band top, the study from r²SCAN+rVV10's energies, in the same gap, has (+1/−1) at 0.38 eV; (−1/−3) at 1.49 eV.", "At a charge of +1, it has 2 Al at 1.75 Å, where Sb had 2 Al at 2.66 Å and 2 In at 2.81 Å (of which 2 In are now 3.55 to 3.92 Å away), and lies 0.8 Å off the site. At a charge of −1, it has 2 Al at 1.75 Å, where Sb had 2 Al at 2.66 Å and 2 In at 2.81 Å (of which 2 In are now 3.04 to 3.33 Å away), and lies 1.1 Å off the site, and 2 In atoms have moved 0.6 to 0.8 Å towards the defect's site. At a charge of −2, with one unpaired electron and 50% of the atoms' spin on two In, it has 2 Al at 1.74 Å and 1 In at 2.98 Å, where Sb had 2 Al at 2.66 Å and 2 In at 2.81 Å (of which 1 In is now 3.31 Å away), and lies 1.2 Å off the site, and 2 In atoms have moved 0.6 to 0.8 Å towards the defect's site. At a charge of −3, it has 2 Al at 1.72 to 1.74 Å, where Sb had 2 Al at 2.66 Å and 2 In at 2.81 Å (of which 2 In are now 3.07 to 3.31 Å away), and lies 1.4 Å off the site, and one In atom has moved 1.1 Å towards the defect's site.", "That near the conduction-band bottom, and at so high a charge, (−1/−2) and (−2/−3) may not lie in the gap at all, given the error of the correction for the cell's size.", "The charge −2 is stable by only 0.01 eV, which is within this method's error, so it may not be stable at all."]}, "run_times": {"this_property": ["Our DFT code, r²SCAN single point, 2 runs (12 atoms): 11 s (3×3×3 k-mesh) and 29 s (5×5×5 k-mesh) on 4 vCPUs (AMD EPYC).", "Our DFT code, r²SCAN single point with band energies (12 atoms, 3×3×3 k-mesh, bands at 72 k-points): 20 s on 16 vCPUs (AMD EPYC).", "Our DFT code, r²SCAN single point with band energies, 3 runs (12 atoms): from 13 s (3×3×3 k-mesh, bands at 8 k-points) to 20 s (4×4×4 k-mesh, bands at 4 k-points) on 4 vCPUs (AMD EPYC), summing to 53 s.", "Our DFT code, HSE06 single point with band energies (12 atoms, 36 k-points, bands at 2 k-points): 2.5 min on 16 vCPUs (AMD EPYC).", "Our DFT code, r²SCAN DFPT Γ-point phonons, permittivity and Born charges with their ground state (12 atoms, 4×4×4 k-mesh, 6×6×6 k-mesh for the density and further k-points of its own for the field's response): 7.3 min on 16 vCPUs (AMD EPYC).", "pydefect, finite-size charge corrections, 26 runs: 2 to 3 s each on 4 vCPUs (AMD EPYC), summing to 59 s.", "Its runs, timed or not, include those on the perfect crystal, and the semilocal search for the defect's structures."]}}